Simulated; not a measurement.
{"material": "amorphous Mo₇₉W₂₁", "family": "amorphous metals", "design": {"base": "Mo", "second": "W", "second_percent": 21, "third": null, "third_percent": 0, "fourth": null, "fourth_percent": 0}, "nominal_atomic_percent": {"Mo": 79.0, "W": 21.0}, "method": "One cell of this glass, which learned potentials quenched from the melt and DFT then relaxed. One cell's values scatter about the glass's. So fast a quench leaves more disorder than a real glass has, and the composition may really crystallise or unmix. VASP then calculated the cells in r²SCAN at one k-point, without spin. A cell counts as relaxed if no force is over 0.15 eV/Å. For the moduli, our DFT code relaxed the atoms of this cell further, to a tolerance of 0.01 eV/Å, in r²SCAN at one k-point, at VASP's volume and with spin treated as in VASP. No atom moved by more than 0.03 Å. Our DFT code then relaxed the atoms again under each of six strains, at ±1%. A cell gives no moduli if an atom then moves by over 0.15 Å. One k-point is coarse for a metal, so a finer mesh could move the moduli either way. The moduli are Voigt's averages, an upper bound. Neighbours are counted within the mean of their solid-angle shells, and their means are over the atoms. The mean bond length averages each kind of bond's median. The formation energy is from the elements' crystals and molecules, whose runs had their own cutoff and k-meshes, with no correction.", "check_against_measurements": {"summary": "Against measurements on amorphous metals, this method's mean error, and its root-mean-square error in a change, were: density 3% high and 9% (31 cases); Young's modulus 9% low and 17% (58 cases, and 2 with no value). Over amorphous materials of all sorts, they were 1% high and 2% for 50 bond lengths, and 1% high and 13% for 53 coordination numbers. No formation energy or thermal conductivity was compared. Magnetisations were compared almost only for alloys rich in Fe, Co and Ni. The spins start parallel, so a dilute alloy can keep a moment here and really be no ferromagnet, as Co₄₅Y₅₅ did, with 0.12 T. Moduli for which DFT relaxed the atoms under strain, as here, weren't compared with measurements. In those that were, a learned potential proposed how the atoms shift, which relaxes them less fully, and so gives stiffer values. So this record's method is probably further below measured moduli, on average, than that comparison shows.", "properties": {"density": {"bar": "missed, with an error in a change of 9%, against a bar of 5.5% and 80% for predicting no change", "least_change_taken_as_resolved": "10%"}, "Young's modulus": {"bar": "unchecked", "least_change_taken_as_resolved": "22%"}}}, "atoms_in_the_cell": {"Mo": 79, "W": 21}, "density_g_per_cm3": 11.738, "youngs_modulus_gpa": 153.629, "mean_coordination": 12.98, "mean_bond_length_angstrom": 2.896, "formation_energy_ev_per_atom": 0.35, "bulk_modulus_gpa": 250.182, "shear_modulus_gpa": 54.959, "failures": [], "structure_from_the_learned_potential": {"cubic_cell_side_angstrom": 11.737, "positions_angstrom": {"Mo": [[3.039, 1.079, 1.541], [2.762, 6.682, 8.849], [5.537, 11.354, 1.012], [2.713, 5.654, 4.335], [6.76, 10.051, 8.212], [9.077, 10.298, 9.77], [5.449, 6.415, 4.123], [4.06, 9.064, 7.471], [5.24, 2.25, 2.472], [4.303, 4.9, 2.262], [3.02, 11.19, 11.338], [8.154, 3.194, 7.175], [10.081, 0.417, 2.358], [2.932, 10.145, 2.512], [9.354, 6.386, 6.803], [6.094, 9.156, 2.594], [10.585, 9.591, 0.254], [9.672, 5.496, 9.504], [2.309, 10.196, 5.341], [9.67, 3.2, 1.964], [3.386, 1.681, 6.902], [7.568, 1.875, 1.07], [1.328, 7.752, 3.667], [6.897, 5.439, 8.232], [11.003, 5.108, 0.298], [4.877, 11.243, 3.653], [8.941, 9.2, 6.742], [5.287, 7.694, 9.273], [11.578, 9.761, 3.062], [10.185, 11.576, 5.066], [0.473, 10.334, 10.247], [2.378, 4.471, 7.421], [3.722, 7.494, 2.32], [6.487, 6.687, 1.471], [1.25, 9.039, 8.053], [6.586, 7.528, 6.664], [7.002, 9.179, 11.188], [4.92, 10.834, 9.71], [9.245, 7.286, 11.402], [3.254, 1.135, 4.487], [0.59, 7.237, 10.627], [11.169, 2.469, 3.972], [10.388, 1.967, 6.382], [7.315, 3.248, 9.927], [1.195, 4.414, 10.09], [5.974, 1.893, 5.426], [1.718, 8.678, 0.784], [8.782, 8.468, 1.892], [5.208, 1.687, 11.126], [10.177, 0.67, 11.425], [4.295, 3.768, 4.897], [3.139, 3.368, 0.197], [4.872, 11.314, 6.449], [8.353, 2.246, 4.287], [0.464, 2.694, 1.141], [6.738, 6.139, 10.678], [9.322, 1.494, 8.809], [8.02, 0.213, 6.557], [2.279, 11.426, 8.472], [9.182, 5.889, 2.298], [4.633, 8.896, 0.257], [7.355, 0.282, 10.467], [8.342, 4.578, 0.242], [10.853, 11.193, 7.951], [8.911, 9.766, 4.015], [0.868, 0.302, 6.163], [4.457, 4.666, 9.674], [10.897, 4.09, 7.603], [9.517, 4.518, 4.792], [7.809, 7.081, 4.286], [2.127, 7.375, 6.277], [3.701, 6.328, 11.499], [1.749, 5.601, 1.302], [4.081, 8.501, 4.801], [8.023, 7.76, 8.991], [11.426, 8.803, 6.011], [2.296, 3.181, 2.936], [7.311, 0.118, 3.516], [0.207, 5.704, 5.586]], "W": [[5.219, 3.507, 7.565], [6.523, 9.643, 5.319], [8.178, 10.884, 1.085], [0.239, 6.417, 8.039], [4.46, 6.053, 6.787], [0.727, 11.418, 0.991], [6.937, 4.769, 5.626], [1.351, 3.117, 5.493], [11.329, 7.35, 1.621], [0.97, 1.333, 10.628], [2.882, 8.913, 10.062], [10.501, 8.375, 8.879], [7.054, 4.251, 2.966], [0.046, 4.987, 3.115], [0.799, 2.208, 8.205], [10.414, 3.12, 10.514], [5.773, 4.106, 0.368], [3.296, 2.095, 9.397], [0.951, 0.504, 3.449], [10.308, 7.365, 4.25], [6.249, 1.231, 8.297]]}}, "structure_relaxed_by_dft": {"cubic_cell_side_angstrom": 11.741, "positions_angstrom": {"Mo": [[3.314, 0.761, 1.685], [2.745, 6.623, 8.854], [5.708, 11.422, 0.924], [2.749, 5.63, 4.45], [6.737, 10.004, 8.27], [9.148, 10.341, 9.676], [5.511, 6.446, 4.209], [4.035, 8.906, 7.504], [5.36, 2.211, 2.541], [4.293, 4.892, 2.302], [2.918, 11.576, 11.117], [7.85, 2.714, 6.973], [10.058, 0.441, 2.294], [2.524, 10.117, 2.843], [9.576, 6.617, 6.827], [6.306, 9.081, 2.55], [10.718, 9.77, 0.242], [9.442, 5.742, 9.667], [2.231, 10.178, 5.544], [9.73, 3.274, 1.875], [3.381, 1.631, 6.847], [7.51, 1.848, 1.143], [1.313, 7.668, 3.793], [6.997, 5.35, 8.239], [11.113, 5.259, 0.234], [4.867, 10.918, 3.518], [8.994, 9.225, 6.661], [5.304, 7.702, 9.382], [11.535, 9.804, 3.025], [10.174, 11.716, 4.978], [0.426, 10.432, 10.126], [2.588, 4.401, 7.381], [3.73, 7.642, 2.443], [6.465, 6.626, 1.553], [1.242, 8.948, 8.058], [6.64, 7.492, 6.705], [6.925, 9.157, 11.195], [4.826, 10.884, 9.6], [9.303, 7.502, 11.436], [3.394, 1.05, 4.387], [0.631, 7.325, 10.654], [11.198, 2.518, 3.875], [10.419, 2.155, 6.313], [7.525, 3.189, 9.883], [1.626, 4.382, 10.402], [5.918, 1.655, 5.318], [1.693, 8.802, 0.771], [8.841, 8.433, 1.94], [5.233, 1.699, 11.008], [9.881, 1.07, 11.508], [4.414, 3.724, 4.896], [3.116, 3.008, 0.258], [4.76, 11.193, 6.458], [8.322, 2.228, 4.165], [0.441, 2.735, 1.048], [6.764, 6.13, 10.722], [9.361, 1.441, 8.846], [8.124, 0.009, 6.568], [2.265, 11.418, 8.369], [9.258, 5.927, 2.32], [4.525, 9.109, 0.362], [7.375, 0.256, 10.411], [8.387, 4.589, 0.256], [10.905, 11.301, 7.84], [8.955, 9.764, 4.026], [0.912, 0.536, 6.085], [4.487, 4.712, 9.773], [9.793, 4.125, 7.77], [9.414, 4.512, 4.719], [7.931, 7.117, 4.389], [1.765, 7.193, 6.373], [3.778, 6.449, 11.587], [1.862, 5.713, 1.385], [4.006, 8.407, 4.972], [8.029, 7.846, 8.961], [11.465, 9.369, 5.888], [2.346, 3.155, 2.806], [7.318, 0.055, 3.433], [0.077, 5.103, 5.876]], "W": [[5.226, 3.461, 7.629], [6.514, 9.653, 5.298], [8.305, 10.775, 0.917], [0.212, 5.618, 8.563], [4.508, 6.024, 6.856], [0.652, 11.682, 0.897], [6.909, 4.723, 5.646], [1.552, 3.061, 5.275], [11.386, 7.423, 1.671], [0.745, 1.406, 10.344], [2.869, 8.964, 10.117], [10.586, 8.325, 8.771], [7.111, 4.324, 2.926], [0.124, 5.011, 3.175], [0.764, 2.661, 8.062], [10.62, 3.377, 10.332], [5.753, 4.08, 0.356], [3.198, 2.171, 9.357], [0.992, 0.48, 3.463], [10.473, 7.351, 4.388], [6.119, 1.071, 8.217]]}}, "run_times": ["tight r²SCAN relaxation in our DFT code, 5 runs (100 atoms): 31 to 83 s each on 16 vCPUs (AMD EPYC).", "r²SCAN relaxations in our DFT code at a strain of each sign, 15 runs (100 atoms): 59 to 236 s each on 16 vCPUs (AMD EPYC, Intel Xeon)."]}